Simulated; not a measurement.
{"formula": "Hf2AsP", "space_group": "P6_3/mmc", "property": "optical response and colour of a metal", "method": {"name": "r²SCAN", "program": "dft", "known_error": "In our tests on 21 metals, its reflectance near 633 nm missed the measured one by 4 percentage points in the median, but by 19 to 28 in copper, TiN and AuAl₂, and in an earlier test by 38 in VN."}, "notes": ["The spectrum is that of independent particles, without local fields or spin–orbit coupling. The free electrons' damping isn't calculated, but taken as 0.1 eV. The transitions between bands are smeared by 0.1 eV, and their lifetimes, which would smooth peaks and dips, are left out.", "A reflectance is a flat surface's at normal incidence, and the colour is that of its mirror reflection in daylight. They and ε are means over polarisations. The film is free-standing and has that mean ε, and the sunlight is AM1.5G. The sphere is far smaller than the wavelength, and a value for a range is a mean over photon energy.", "The lowest plasmon is taken as the first energy at which ε₁ rises through zero with an ε₂ under 2, or under 5 if that zero is sharp. The strongest peak of energy loss can lie far higher. Over 8 eV ε₁ often grazes zero, so the plasmon can be many eV wide, and another zero could have counted. Its energy hasn't been tested against measurement."], "values": {"unscreened_plasma_energy_of_free_electrons_eV": 3.14, "least_unscreened_plasma_energy_over_polarisations_eV": 2.47, "polarisation_of_plasmon_and_onset": "across c", "lowest_plasmon_eV": 19.75, "interband_onset_eV": null, "reflectance_percent": {"450 nm": 45, "550 nm": 46, "633 nm": 49, "650 nm": 51}, "permittivity_at_633_nm": {"ε1": 2.5, "ε2": 16}, "interband_ε2": {"0.5 eV": 50, "0.75 eV": 40, "1 eV": 34, "1.25 eV": 29, "1.5 eV": 25, "2 eV": 15, "3 eV": 10, "5 eV": 10}, "colour_CIELAB": {"L*": 74, "a*": 0, "b*": 2, "C*": 2}, "sunlight_absorbed_by_an_opaque_piece_percent": 46, "daylight_through_a_10_nm_film_percent": 27, "width_of_hyperbolic_range_eV": 0.0, "absorption_of_a_small_sphere_in_water_um2_per_um3": {"400 to 700 nm": 16, "700 to 1350 nm": 5.2}, "mean_interband_ε2_from_800_to_2500_nm": 34}, "structure": {"cell": {"a": 3.716, "c": 12.517}, "sites": [["Hf", "4f", "1/3", "2/3", 0.6118], ["As", "2c", "1/3", "2/3", 0.25], ["P", "2a", 0, 0, 0]], "relaxed_in": "r²SCAN", "starting_structure": "a calculated one from the Alexandria database"}, "ground_state": {"method": "r²SCAN", "program": "dft", "energy_above_hull_meV_per_atom": 0, "magnetic_order": "none"}, "notes_on_the_results": {"notes": ["The free electrons' plasma energy is 3.14 eV (3.4 across c and 2.5 along c). The plasmon is given for light polarised across c, where the crystal conducts best. That polarisation's ε₁ first rises through zero at 2.04 eV, but with an ε₂ of 11 that is too damped to count as a plasmon. The lowest zero that is sharp, or has little loss, is the plasmon at 19.75 eV.", "Up to 8 eV, the mean ε₂ of the transitions between bands has a local peak of 14 at 3.8 eV. For light polarised across c, the ε₂ of the transitions between bands is already over 1 at 0.3 eV, the lowest energy that is looked at, so no onset is given. A clear window, in which it stays under 1 just above the plasmon, is looked for only where the plasmon lies under 5 eV.", "At 633 nm, by axis, ε is −1.4 + 11i across c and 10 + 24i along c. Depending on the polarisation, it reflects 47% across c and 52% along c, a contrast of 5 points.", "The absorption of a small sphere of it in water has no strong, clear peak between 0.5 and 5 eV, but rises to 46 μm² per μm³ by 5 eV. The sphere's plasmon needs ε₁ near −3.5 and a small ε₂.", "From 0.41 eV to 2.04 eV, ε₁ is negative for one polarisation and positive for another, and that is the widest of several such stretches. But to count as hyperbolic it has to be larger in size than ε₂ in both, and no such range is 0.05 eV wide. Within that stretch it comes nearest at 1.64 eV, where ε is −8.6 + 19i across c and 13 + 24i along c."]}, "run_times": {"this_property": ["r²SCAN single point with independent-particle optics (8 atoms, 576 k-points, 64 empty bands, k·p interpolation between the k-points): 37 min on 4 vCPUs (AMD EPYC)."]}}